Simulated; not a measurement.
{"step": "Pt(CO)* → Pt* + CO*", "covered_by": "Cl*, 8 in the cell, or 5.1 a nm²", "face": "PtSi(011)", "about": "Part of a network of reactions for the thermal atomic layer deposition of PtSi on itself. The slab was cut from the crystal at rev-vdW-DF2's lattice (a = 5.657, b = 3.626, c = 5.967 Å), and is 8.2 Å thick, with its lowest 50% of atoms held and Si outermost. In rev-vdW-DF2 it had the lowest surface energy of 37 endings of 9 low-index faces that aren't polar, each in its smallest cell, at chemical potentials midway between those of the film's equilibria with its two neighbouring solids. In rev-vdW-DF2's tests of this slab with Cl, CO and an adatom, a finer k-mesh than the energies' moved an energy of adsorption by up to 0.02 eV (1.4%), and more held layers by 0.11 eV (9.7%), where the percentages are of those energies' mean size.", "method": "Plane-wave PAW DFT in our DFT code. rev-vdW-DF2 made the structures and vibrations, from starts that learned potentials proposed, and r²SCAN+rVV10, optB88-vdW and RPBE are single points on those structures. optB88-vdW is close kin to rev-vdW-DF2, so their agreement shows little. RPBE has no dispersion, so it binds large fragments too weakly, to the slab and to each other. A star marks what is adsorbed. Energies are electronic, with no zero-point energy unless they say so. PET-MAD ran with D3 dispersion. The slab is Pt48Si48, with its lowest 48 atoms held, in a cell of 1.58 nm² by 27.5 Å, with a dipole correction. Its k-mesh is 2×2 shifted for structures and 2×2 shifted for energies, which are extrapolated from a Gaussian smearing of 0.2 eV. Each energy had a search for lower electronic states. rev-vdW-DF2's also tested for a magnet, and the other methods have spin only where it found one. In a bond or a structure the slab's atoms are marked (s) and the layer's (l), and z is from the slab's highest atom under the layer alone. Atoms count as bonded within 1.22 times the sum of their covalent radii plus 0.1 Å, and hollows of different stacking aren't told apart. Wavenumbers are with the slab held still, so by the reduced mass the stretch of a bond to one of its atoms is too low, by up to about half where that atom is much the lighter. The layer is held still too, so the stretch of a heavy atom's bond to one of its light atoms can be several times too low. The layer's copies are spectators, and whatever the equation names is added to them. Every structure has that same count, which stay whole on the slab but are arranged anew, and its energy is taken against the layer alone, as its own search arranged it, which needn't be the lowest way. What is added can squeeze the spectators into the rest of a small cell, which can cost more than on a wide face at this coverage. Only a metal atom that is added, bare or in a complex, may bond to spectators, and not if one of its ligands is their like. Any other bond to one counts as another species, and so as another step. Whether such a layer would form, or last at a process's temperature, isn't tested here. Each reactant and product is at its lowest found, in a cell of its own with the whole layer.", "the_layer_alone_in_rev-vdW-DF2": {"copies_by_their_bonds": {"Cl to 1 Si": 8}}, "search": "The learned potential PET-MAD began 18 scans and 40 guesses with the bonds half made, tried tops in 112 further arrangements of the spectators, and refined the lowest. DFT tried 2 of its lowest paths, and a lower one may exist. Moves between sites, of the spectators too, are taken to be faster than the step.", "known_errors": ["Against 15 barriers of small molecules on Ru, Rh, Ir and NiAl, derived from measurements (three are those of functionals that match molecular beams, one of them RPBE), the mean absolute error was 0.41 eV (46% of the mean size) in rev-vdW-DF2, 0.50 (55%) in r²SCAN+rVV10, 0.35 (39%) in optB88-vdW and 0.16 (18%) in RPBE. On average rev-vdW-DF2 put the 7 from the gas 0.56 eV (77%) too low, the 5 splittings on the surface 0.29 eV (31%) too low and the 3 recombinations 0.28 eV (22%) too high. In rev-vdW-DF2, 29 differences between them of over 0.2 eV (0.87 on average) were 58% off, and 86% had the right sign. So rev-vdW-DF2 missed our pass mark (0.2 eV and 25%, with differences under 50% off and 85% right in sign). RPBE met it. Trends between faces are barely tested. No measured case had a halogen, a precursor or a large ligand, or was on Mo or a silicide.", "In all 26 whole reactions that were checked against tabulated enthalpies (of metal halides, carbonyls and RuO₄), all four methods put the way from the gaseous precursor to the film too far uphill, by a mean 1.6 to 1.9 eV a molecule (47% to 57% of the mean size). Their spread doesn't show this error, and how it's shared among the steps is unknown.", "That check is of clean faces. Among spectators only two values were checked, water's binding among O on Ru and CO's barrier to burning among O on Rh (with 0.44 of a layer, against the measured 0.5), and the mean absolute error was 0.18 eV (20% of the mean size) in rev-vdW-DF2, 0.33 (37%) in r²SCAN+rVV10, 0.18 (21%) in optB88-vdW and 0.27 (30%) in RPBE. These are too few for a pass.", "A lower arrangement may exist. A fragment that is no step's reactant has seldom had such a start.", "Of 161 random states and tops on covered faces, a search twice as long from another seed found one lower by over 0.1 eV for 29 (18%), by 1.12 eV at most, and only a higher one for 25. It found one for 1 of the 2 that had none.", "In 14 random cases with no spin in the narrower cells, VASP's r²SCAN+rVV10 gave the saddles' heights over their two ends within 0.008 eV of this program's on average (1.0% of their mean size), and 0.04 eV at worst."], "outcome": "The top is a saddle that was converged on DFT's forces, with a negative curvature along its mode. DFT relaxations from its two sides gave the structures before and after it. Those could stop at 0.05 eV/Å, so either may be a shelf and no true minimum.", "top_above_the_reactants_eV": {"covered": {"rev-vdW-DF2": 1.45, "r²SCAN+rVV10": 1.5, "optB88-vdW": 1.38, "RPBE": 1.57, "range": "0.19 eV, 13% of their mean size (0.12 eV without RPBE)"}, "clean": {"rev-vdW-DF2": 1.52, "r²SCAN+rVV10": 1.63, "optB88-vdW": 1.51, "RPBE": 1.84}}, "top_above_the_products_eV": {"covered": {"rev-vdW-DF2": 0.08, "r²SCAN+rVV10": 0.07, "optB88-vdW": 0.0, "RPBE": -0.03, "range": "0.11 eV, of values near zero (0.08 eV without RPBE)"}, "clean": {"rev-vdW-DF2": 0.1, "r²SCAN+rVV10": 0.13, "optB88-vdW": 0.12, "RPBE": 0.12}}, "reaction_energy_eV": {"covered": {"rev-vdW-DF2": 1.37, "r²SCAN+rVV10": 1.43, "optB88-vdW": 1.38, "RPBE": 1.6, "range": "0.23 eV, 16% of their mean size (0.06 eV without RPBE)", "signs": "agree"}, "clean": {"rev-vdW-DF2": 1.42, "r²SCAN+rVV10": 1.51, "optB88-vdW": 1.4, "RPBE": 1.72}}, "rise_of_the_top_from_the_clean_face_eV": {"rev-vdW-DF2": 0.59, "r²SCAN+rVV10": 0.67, "optB88-vdW": 0.45, "RPBE": 0.83, "range": "0.38 eV, 60% of their mean size (0.22 eV without RPBE)", "signs": "agree"}, "rates": {"about": "By transition-state theory, at kT/h over the highest in free energy of the top and the two sides, with no tunnelling, diffusion or count of equivalent paths. Where two fragments meet, a constant is per site, and is to be multiplied by both coverages. The adsorbate's atoms vibrate harmonically on a rigid slab, with imaginary modes and those under 50 cm⁻¹ raised to that, which understates the entropy of what is loosely bound. They leave out the layer's own vibrations and the entropy of its arrangements.", "°C": [200, 300, 400], "forward": {"rev-vdW-DF2_zero_point_change_to_the_top_eV": -0.01, "rev-vdW-DF2_prefactor_over_the_top_at_300_°C_per_s": "6.5e+11", "log10_rate_constant_per_s": {"rev-vdW-DF2": [-3.5, -0.9, 1.0], "r²SCAN+rVV10": [-4.1, -1.3, 0.7], "optB88-vdW": [-2.8, -0.2, 1.6], "RPBE": [-4.8, -1.9, 0.1], "range": [2.0, 1.7, 1.5], "range_without_RPBE": [1.3, 1.1, 0.9]}}, "backward": {"rev-vdW-DF2_zero_point_change_to_the_top_eV": -0.01, "rev-vdW-DF2_prefactor_over_the_top_at_300_°C_per_s": "2.1e+12", "log10_rate_constant_per_s": {"rev-vdW-DF2": [11.6, 11.7, 11.8], "r²SCAN+rVV10": [11.7, 11.8, 11.9], "optB88-vdW": [12.4, 12.4, 12.4], "RPBE": [12.7, 12.7, 12.6], "range": [1.1, 1.0, 0.8], "range_without_RPBE": [0.8, 0.7, 0.6]}}}, "in_rev-vdW-DF2": {"apart": {"Pt(CO)*": "Pt to 4 Pt and 2 Si", "Pt*": "Pt to 4 Pt and 2 Si", "CO*": "C to 1 Pt"}, "along_the_path": {"before": {"eV_against_the_top_on_the_structures_mesh": -1.46, "parting_Pt1–C2_Å": 1.89, "bonded": "Pt to 4 Pt and 2 Si"}, "top": {"eV_against_the_top_on_the_structures_mesh": 0.0, "parting_Pt1–C2_Å": 2.73, "bonded": "Pt to 4 Pt and 2 Si; C to 1 Pt"}, "after": {"eV_against_the_top_on_the_structures_mesh": -0.04, "parting_Pt1–C2_Å": 3.31, "bonded": "Pt to 4 Pt and 2 Si; C to 1 Pt"}}, "at_the_top": {"bonds_to_the_slab_Å": {"Pt1–Si(s)": [2.32, 2.33], "Pt1–Pt(s)": [2.66, 2.72, 2.86, 2.88], "C2–Pt(s)": [1.9]}, "own_bonds_Å": {"C2–O3": 1.15}, "bader_charge_e": -0.85, "bader_charges_e": {"Pt1": -0.79, "C2": 1.01, "O3": -1.07}, "work_function_eV": {"the_layer_alone": 5.5, "with_it": 5.57}, "wavenumbers_cm-1": "52i 104 113 116 136 289 362 452 2000", "to_the_nearest_spectators_Å": ["O3–Cl(l) 3.16", "Pt1–Cl(l) 3.67", "C2–Cl(l) 4.06"], "structure_Å": "Pt1 0.00 0.00 0.37; C2 1.05 2.06 1.82; O3 1.33 1.92 2.93; Si(s) 0.21 -0.15 -1.94; Pt(s) 1.05 -2.32 -0.98; Pt(s) 0.27 2.64 0.20; Pt(s) 2.50 0.21 -1.00; Pt(s) -1.81 -1.47 -1.03; Si(s) -1.93 1.30 0.53; Cl(l) 4.33 1.53 2.00; Cl(l) -2.58 1.52 2.49; Cl(l) -1.29 5.36 2.07"}}, "notes_on_the_results": {"doubts": ["Pt(CO)*, with the layer, moves an atom of the slab by about 0.88 Å, so it doesn't simply lie on the face as that was cut.", "Pt*, with the layer, moves an atom of the slab by about 0.8 Å, so it doesn't simply lie on the face as that was cut.", "The top, with the layer, moves an atom of the slab by about 1.4 Å, so it doesn't simply lie on the face as that was cut."]}, "run_times": ["a search for a fragment's layers with the learned potential PET-MAD (120 atoms): 2,849 s on 16 vCPUs (AMD EPYC).", "anneals by molecular dynamics, and relaxations with a learned potential, and not DFT (104 atoms): 83 s on one shared H100.", "relaxations with a learned potential, and not DFT (104 atoms): 1 s on one shared H100.", "rev-vdW-DF2 relaxation of a slab in our DFT code, 2 runs (104 atoms): 100 to 303 s each on 16 vCPUs (AMD EPYC, Intel Xeon).", "rev-vdW-DF2 single point on a slab in our DFT code, with a search for lower electronic states, 4 runs (104 to 107 atoms): 60 to 423 s each on 16 vCPUs (AMD EPYC).", "a search for a fragment's poses with the learned potential PET-MAD (99 atoms): 892 s on 16 vCPUs (Intel Xeon).", "a search for a step's saddles with the learned potential PET-MAD, 2 runs (99 to 107 atoms): 2,868 to 3,482 s each on 16 vCPUs (AMD EPYC, Intel Xeon).", "a search for a fragment's poses among spectators with the learned potential PET-MAD (107 atoms): 363 s on 16 vCPUs (AMD EPYC).", "rev-vdW-DF2 search for a saddle and its ends in our DFT code, with the learned potential PET-MAD choosing the steps (107 atoms): 2,212 s on 16 vCPUs (Intel Xeon).", "r²SCAN+rVV10 single point on a slab in our DFT code, with a search for lower electronic states, 2 runs (104 to 107 atoms): 184 to 387 s each on 16 vCPUs (AMD EPYC, Intel Xeon).", "optB88-vdW single point on a slab in our DFT code, with a search for lower electronic states, 2 runs (104 to 107 atoms): 36 to 57 s each on 16 vCPUs (AMD EPYC).", "RPBE single point on a slab in our DFT code, with a search for lower electronic states, 2 runs (104 to 107 atoms): 35 to 43 s each on 16 vCPUs (AMD EPYC).", "rev-vdW-DF2 force constants of an adsorbate by finite differences in our DFT code (107 atoms): 753 s on 16 vCPUs (Intel Xeon)."]}